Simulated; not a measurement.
{"formula": "CaFeAl4", "space_group": "Pmma", "property": "plasma frequency and Fermi velocity", "method": {"name": "r²SCAN", "program": "The DFT code and BoltzTraP2 26.3.1", "known_error": "In our tests on 28 metals, its plasma frequencies missed the measured ones by 13% in the median and were mostly too high, most of all in the magnets Fe and FeSn, at 1.7 and 2.6 times the measured."}, "notes": ["BoltzTraP2 interpolated the bands from 240 irreducible k-points. The sums over the Fermi surface are at 300 K, without spin–orbit coupling. The plasma frequency is Drude's, unscreened. All electrons are taken to have one mean free path λ, which isn't calculated. Correlations that make electrons heavier are left out.", "These are the figures of the magnetic order that is given, and can change much with that order.", "The remaining notes are on the crystal's structure and ground state.", "r²SCAN puts the magnetic metals Cr, Fe and Co too low in energy beside many of their compounds, so one that has been made can seem unstable, most of all where that element is among its competing phases.", "r²SCAN can give a metal moments that are too large, or that the real one lacks, and can choose the wrong order."], "structure": {"cell": {"a": 7.865, "b": 3.877, "c": 6.998}, "sites": [["Ca", "2e", 0.25, 0, 0.3883], ["Fe", "2e", 0.25, 0, 0.8165], ["Al", "2a", 0, 0, 0], ["Al", "2f", 0.25, 0.5, 0.0491], ["Al", "4j", 0.0665, 0.5, 0.7048]], "relaxed_in": "r²SCAN", "starting_structure": "a calculated one from the Alexandria database"}, "values": {"plasma_frequency_eV": 2.5, "rms_fermi_velocity_1e5_m_per_s": 3.88, "resistivity_times_mean_free_path_1e-16_ohm_m2": 32.5, "lowest_plasma_frequency_eV": 1.51, "highest_plasma_frequency_eV": 3.39, "resistivity_times_mean_free_path_along_best_axis_1e-16_ohm_m2": 16.9, "resistivity_times_mean_free_path_along_worst_axis_1e-16_ohm_m2": 115}, "ground_state": {"method": "r²SCAN", "program": "dft", "energy_above_hull_meV_per_atom": 49, "magnetic_order": "antiferromagnetic"}, "notes_on_the_results": {"notes": ["The plasma frequency is 3.39 eV along b, 2.24 along a and 1.51 along c, with a root mean square of 2.50. On their own k-mesh, these sums have 0.28 states per eV and atom at the Fermi level.", "The resistivity times λ is 16.9 × 10⁻¹⁶ Ω m² along b, 40.9 along a and 115 along c, with a harmonic mean of 32.5."]}, "run_times": {"this_property": ["r²SCAN single point with band energies, 5 runs (24 atoms, 220 k-points, spin-polarised): from 32 s (bands at 42 k-points) to 82 s (bands at 320 k-points) on 16 vCPUs (AMD EPYC), summing to 4.6 min.", "BoltzTraP2, band interpolation and Boltzmann transport, 3 runs (24 atoms): from 3 s (20 bands, 42 irreducible k-points) to 5 s (22 bands, 240 irreducible k-points) on 4 vCPUs (AMD EPYC), summing to 11 s.", "Together these used 74 vCPU-minutes."]}}